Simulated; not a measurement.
{"material": "amorphous SiO₂/largely crystalline HfO₂ with an oxide layer of 75% Tl and 25% Lu", "family": "dipole layers between amorphous silica and largely crystalline hafnia", "design": {"dopant": "Tl", "codopant": "Lu", "share": 25}, "added_cations_1e14_per_cm2": {"Lu": 1.81, "Tl": 5.44}, "method": "Learned potentials made this structure. NEP89 quenched the two films, and PET-MAD relaxed them, and then, with every mass set to 25 u, melted the middle of the stack at 5000 K, held it at 3200 K for 4.5 ps, cooled it to 1400 K in 9 ps and then to 100 K, and relaxed it. r²SCAN at 500 eV (PAW, Γ point, dipole correction) then relaxed it for up to 12 steps, towards 0.12 eV/Å. Atoms tagged 0 stayed where the potentials put them, and those tagged 2 moved as one body. The undoped stacks' and crystalline oxides' values were calculated beforehand in the DFT code, with the same PAW files. A threshold shift is the vacuum step of a blank, which is the same stack with a layer of HfO₂, less this stack's.", "check_against_measurements": "This method missed its check: for six elements, differences between mean shifts were 0.32 V off, where 0.25 was allowed and predicting no change gives 0.44. That supports a large change's direction, and not its size. The other quantities are unchecked. No measured shift was compared for Lu. No measured shift was compared for Tl.", "limits": "There is no silicon channel, gate metal or fixed charge, and the layer was put at the interface by hand. The potentials have no explicit long-range electrostatics. PET-MAD's energies favour large dipoles more than r²SCAN's do, so it probably exaggerates differences between layers. The slab's free faces can set its gap. The melt's height is fixed by an assumed volume for each oxide, which the added thickness mostly repeats.", "note": "This is one small glass. Its step scatters from glass to glass by 0.6 to 1.2 V, depending on the layer, so only the mean of many is a prediction. A state's shares are as the DFT code divides it among the atoms, and another division would give other shares.", "zero_of_the_shifts": "The blank only adds HfO₂ to HfO₂, which should shift nothing, yet its vacuum step lies 0.26 ± 0.05 V from that of the stack with no layer, for an unknown cause. So the zero of these shifts is unsure by about that much, and those from the blank were mostly more negative than the measured ones.", "threshold_shift_of_all_cells_V": {"mean": -0.872, "standard_error": 0.071, "cells": 125, "mean_from_the_stack_with_no_layer": -0.607}, "r2SCAN": {"vacuum_step_hafnia_less_silica_eV": -1.231, "slab_gap_eV": 3.487, "highest_filled_state_shares": {"O": 0.71, "Si": 0.0, "Hf": 0.02, "Tl": 0.15, "Lu": 0.12}, "lowest_empty_state_shares": {"O": 0.3, "Si": 0.0, "Hf": 0.06, "Tl": 0.62, "Lu": 0.01}, "threshold_shift_V": -0.429, "largest_force_left_eV_per_angstrom": 0.09, "dopants": {"Lu": {"effective_coordination_number": 4.82, "oxygen_bond_angstrom": 2.172, "share_of_its_oxygens_on_Si": 0.25, "share_of_its_oxygens_on_Hf": 0.62}, "Tl": {"effective_coordination_number": 2.69, "oxygen_bond_angstrom": 2.545, "share_of_its_oxygens_on_Si": 0.36, "share_of_its_oxygens_on_Hf": 0.57}}, "Si_O_Si_bridges": 46, "oxygens_on_one_Si": 4, "O_O_bonds": 0}, "structure_from_the_learned_potentials": {"cell_angstrom": [10.5, 10.5, 29.0], "elements": "O O O O O O Si O O O O Si O Si O O O O O O Si Si O O O Si O O Si Si O O Si O O O Si Si O O O Si O Si O Si O O O O O Si Si Si O O Si Si O Si O Si O Si O O O Si O O O Si O Hf Hf O O Hf O Hf Hf O O Hf O O Hf O O O O O Hf Hf Hf O O O O O O Hf O Hf O O O Hf O Hf O Hf Hf Hf O O Hf O O O O O O Hf O O O O O O O O Hf O O O Hf Hf O O Hf Hf O O O Tl Tl Tl O O Lu Lu Tl O Tl Tl O O", "tags": "01110010100100101010101110010100001011001011010001100111001001001101110112221122112222222111111122212222122211122111112121111222112112212122211111111111111111", "positions_angstrom": [[5.513, 0.102, 5.436], [9.758, 0.642, 9.773], [10.286, 6.477, 12.139], [6.269, 6.807, 10.019], [1.048, 9.253, 6.199], [4.401, 6.578, 8.324], [4.328, 3.558, 9.567], [0.268, 1.223, 5.395], [5.753, 1.089, 12.442], [9.171, 1.807, 7.381], [7.974, 6.078, 5.267], [4.417, 2.012, 12.224], [6.774, 4.021, 6.245], [9.333, 6.546, 8.008], [8.155, 0.422, 11.841], [2.059, 8.61, 8.513], [9.595, 8.853, 11.22], [5.366, 3.629, 8.326], [9.714, 6.47, 9.59], [2.837, 3.448, 8.886], [5.15, 7.652, 9.237], [8.251, 4.642, 6.045], [4.439, 4.904, 10.484], [7.818, 7.063, 12.269], [6.954, 4.403, 11.13], [6.03, 10.327, 8.45], [4.247, 4.987, 6.282], [6.189, 9.046, 12.117], [10.263, 1.562, 8.533], [2.471, 8.601, 10.045], [8.074, 7.434, 7.454], [4.642, 2.486, 6.028], [9.298, 1.867, 5.761], [9.106, 3.44, 5.323], [0.323, 0.528, 12.204], [2.879, 0.58, 5.935], [6.592, 0.011, 11.59], [0.436, 6.294, 10.663], [4.71, 0.629, 7.909], [7.489, 8.835, 5.34], [3.104, 1.013, 12.559], [4.408, 0.924, 6.319], [1.642, 7.376, 10.678], [1.824, 0.828, 11.588], [7.22, 0.104, 7.396], [5.882, 5.535, 10.999], [5.75, 8.758, 8.213], [9.016, 5.047, 7.434], [2.831, 7.26, 6.379], [1.666, 2.285, 10.914], [2.102, 10.047, 10.651], [1.318, 0.357, 6.315], [1.547, 7.996, 7.106], [1.49, 3.444, 9.808], [4.413, 3.223, 13.233], [1.174, 4.851, 10.544], [7.268, 7.373, 6.02], [4.265, 6.544, 6.702], [6.334, 7.715, 14.415], [5.257, 3.793, 6.714], [1.049, 0.831, 7.852], [6.385, 7.583, 12.843], [5.643, 7.14, 6.06], [7.098, 10.354, 5.784], [4.456, 2.321, 10.609], [4.062, 8.354, 10.23], [0.276, 7.023, 7.388], [9.596, 10.471, 11.246], [5.386, 6.373, 12.359], [0.173, 3.053, 8.988], [8.124, 0.929, 5.123], [9.274, 7.743, 12.413], [0.522, 4.955, 18.176], [0.464, 2.001, 23.447], [0.465, 7.256, 23.445], [5.717, 3.154, 23.868], [9.124, 2.197, 19.762], [5.494, 3.784, 18.306], [9.219, 8.406, 23.87], [9.216, 9.841, 22.341], [0.468, 1.034, 19.729], [5.877, 3.123, 16.467], [2.21, 8.403, 23.871], [7.464, 7.257, 23.45], [7.464, 0.752, 21.86], [3.964, 0.752, 21.858], [2.215, 4.59, 22.348], [5.715, 8.405, 23.877], [9.215, 5.963, 23.818], [2.183, 4.88, 20.239], [5.977, 2.103, 19.35], [2.236, 7.412, 20.102], [5.569, 8.923, 18.302], [2.206, 8.866, 18.684], [7.572, 0.905, 19.82], [9.249, 4.896, 20.172], [7.468, 3.478, 22.053], [3.965, 6.003, 21.863], [0.468, 5.994, 21.865], [7.366, 7.881, 18.181], [0.466, 3.469, 22.056], [3.964, 7.254, 23.449], [5.712, 0.714, 23.815], [2.214, 9.839, 22.34], [6.019, 9.898, 16.593], [0.465, 8.718, 22.047], [2.218, 5.961, 23.819], [5.716, 4.594, 22.344], [0.597, 2.452, 18.196], [3.971, 1.052, 19.683], [5.675, 7.389, 19.926], [5.714, 9.842, 22.346], [9.219, 4.592, 22.347], [7.42, 6.322, 19.693], [3.829, 4.988, 18.192], [9.196, 7.382, 19.853], [2.185, 3.637, 18.678], [5.746, 10.142, 20.042], [2.213, 3.151, 23.876], [8.708, 2.873, 16.745], [3.965, 3.477, 22.059], [3.789, 2.474, 18.161], [0.571, 10.181, 18.268], [3.974, 6.323, 19.754], [5.637, 4.855, 20.172], [9.214, 0.711, 23.814], [3.966, 8.725, 22.06], [0.464, 0.744, 21.862], [9.35, 8.624, 16.455], [3.892, 7.752, 18.131], [7.464, 6.004, 21.866], [8.046, 0.587, 14.864], [9.306, 8.875, 18.388], [9.215, 3.153, 23.873], [5.713, 5.963, 23.818], [2.235, 10.152, 20.25], [7.465, 2.008, 23.443], [0.44, 6.288, 19.748], [7.464, 8.725, 22.059], [2.214, 0.709, 23.812], [3.964, 2.004, 23.444], [9.39, 3.687, 18.392], [8.025, 0.123, 18.076], [2.23, 2.152, 20.093], [6.361, 0.136, 9.986], [7.359, 4.988, 15.6], [8.088, 3.286, 12.704], [10.334, 1.082, 15.222], [7.415, 4.846, 18.234], [0.602, 7.676, 18.211], [7.169, 1.397, 16.498], [7.706, 9.068, 15.281], [3.883, 1.351, 15.69], [9.262, 10.123, 20.242], [3.17, 5.222, 13.165], [0.456, 7.222, 15.446], [3.767, 10.259, 18.208], [9.378, 8.42, 13.842]]}, "structure_after_r2SCAN": {"cell_angstrom": [10.5, 10.5, 29.0], "elements": "O O O O O O Si O O O O Si O Si O O O O O O Si Si O O O Si O O Si Si O O Si O O O Si Si O O O Si O Si O Si O O O O O Si Si Si O O Si Si O Si O Si O Si O O O Si O O O Si O Hf Hf O O Hf O Hf Hf O O Hf O O Hf O O O O O Hf Hf Hf O O O O O O Hf O Hf O O O Hf O Hf O Hf Hf Hf O O Hf O O O O O O Hf O O O O O O O O Hf O O O Hf Hf O O Hf Hf O O O Tl Tl Tl O O Lu Lu Tl O Tl Tl O O", "tags": "01110010100100101010101110010100001011001011010001100111001001001101110112221122112222222111111122212222122211122111112121111222112112212122211111111111111111", "positions_angstrom": [[5.513, 0.102, 5.436], [9.771, 0.64, 9.78], [10.32, 6.457, 12.143], [6.269, 6.836, 10.048], [1.048, 9.253, 6.199], [4.401, 6.578, 8.324], [4.336, 3.606, 9.586], [0.268, 1.223, 5.395], [5.763, 1.108, 12.439], [9.171, 1.807, 7.381], [7.974, 6.078, 5.267], [4.433, 2.03, 12.24], [6.774, 4.021, 6.245], [9.333, 6.546, 8.008], [8.183, 0.441, 11.852], [2.059, 8.61, 8.513], [9.659, 8.874, 11.285], [5.366, 3.629, 8.326], [9.719, 6.488, 9.593], [2.837, 3.448, 8.886], [5.148, 7.656, 9.244], [8.251, 4.642, 6.045], [4.476, 4.948, 10.531], [7.901, 7.139, 12.345], [6.97, 4.483, 11.243], [6.03, 10.327, 8.45], [4.247, 4.987, 6.282], [6.224, 9.078, 12.032], [10.263, 1.562, 8.533], [2.476, 8.638, 10.042], [8.074, 7.434, 7.454], [4.642, 2.486, 6.028], [9.298, 1.867, 5.761], [9.106, 3.44, 5.323], [0.358, 0.552, 12.213], [2.879, 0.58, 5.935], [6.618, 0.061, 11.568], [0.457, 6.325, 10.654], [4.71, 0.629, 7.909], [7.489, 8.835, 5.34], [3.125, 1.024, 12.557], [4.408, 0.924, 6.319], [1.638, 7.429, 10.7], [1.849, 0.859, 11.588], [7.22, 0.104, 7.396], [5.901, 5.614, 11.092], [5.75, 8.758, 8.213], [9.016, 5.047, 7.434], [2.831, 7.26, 6.379], [1.67, 2.328, 10.939], [2.123, 10.095, 10.622], [1.318, 0.357, 6.315], [1.547, 7.996, 7.106], [1.493, 3.458, 9.805], [4.383, 3.23, 13.266], [1.191, 4.886, 10.507], [7.268, 7.373, 6.02], [4.265, 6.544, 6.702], [6.588, 8.081, 14.456], [5.257, 3.793, 6.714], [1.049, 0.831, 7.852], [6.491, 7.726, 12.919], [5.643, 7.14, 6.06], [7.098, 10.354, 5.784], [4.464, 2.375, 10.632], [4.06, 8.366, 10.226], [0.276, 7.023, 7.388], [9.627, 10.494, 11.272], [5.479, 6.488, 12.467], [0.17, 3.051, 9.001], [8.124, 0.929, 5.123], [9.376, 7.763, 12.48], [1.098, 5.613, 18.229], [1.064, 2.71, 23.501], [1.064, 7.964, 23.499], [6.317, 3.863, 23.922], [9.701, 2.869, 19.803], [6.094, 4.423, 18.319], [9.818, 9.114, 23.924], [9.815, 10.55, 22.395], [1.06, 1.704, 19.778], [6.458, 3.674, 16.499], [2.809, 9.112, 23.925], [8.064, 7.966, 23.504], [8.063, 1.46, 21.914], [4.563, 1.46, 21.912], [2.814, 5.299, 22.402], [6.314, 9.114, 23.932], [9.814, 6.672, 23.872], [2.786, 5.574, 20.287], [6.564, 2.783, 19.421], [2.818, 8.095, 20.15], [6.166, 9.572, 18.397], [2.794, 9.532, 18.744], [8.152, 1.585, 19.883], [9.832, 5.573, 20.21], [8.068, 4.186, 22.108], [4.564, 6.712, 21.917], [1.067, 6.703, 21.92], [7.962, 8.484, 18.16], [1.066, 4.177, 22.11], [4.564, 7.962, 23.504], [6.311, 1.422, 23.869], [2.813, 10.547, 22.394], [6.542, 10.431, 16.61], [1.064, 9.427, 22.101], [2.817, 6.67, 23.874], [6.316, 5.303, 22.398], [1.193, 3.112, 18.261], [4.565, 1.734, 19.747], [6.292, 8.063, 19.972], [6.314, 10.551, 22.4], [9.818, 5.301, 22.401], [8.021, 6.96, 19.714], [4.441, 5.648, 18.24], [9.772, 8.062, 19.882], [2.778, 4.306, 18.743], [6.343, 10.82, 20.128], [2.812, 3.859, 23.93], [9.275, 3.394, 16.819], [4.564, 4.185, 22.113], [4.376, 3.136, 18.227], [1.15, 10.855, 18.308], [4.575, 6.987, 19.797], [6.246, 5.535, 20.2], [9.813, 1.42, 23.868], [4.565, 9.434, 22.115], [1.064, 1.453, 21.916], [9.923, 9.424, 16.427], [4.488, 8.412, 18.211], [8.063, 6.713, 21.92], [8.515, 0.961, 14.867], [9.882, 9.542, 18.406], [9.814, 3.862, 23.927], [6.312, 6.672, 23.872], [2.814, 10.841, 20.295], [8.065, 2.716, 23.497], [1.021, 6.964, 19.786], [8.063, 9.434, 22.113], [2.813, 1.417, 23.866], [4.563, 2.712, 23.498], [9.968, 4.323, 18.425], [8.518, 0.726, 18.152], [2.821, 2.842, 20.161], [6.385, 0.193, 9.966], [8.036, 5.323, 15.529], [8.667, 3.606, 12.394], [10.836, 1.336, 15.338], [8.023, 5.466, 18.24], [1.176, 8.349, 18.245], [7.724, 1.898, 16.493], [8.082, 9.436, 15.321], [4.398, 1.828, 15.765], [9.857, 10.804, 20.28], [3.213, 5.252, 13.19], [1.09, 8.124, 15.353], [4.383, 10.916, 18.293], [9.572, 8.421, 13.914]]}, "run_times": ["melt and quench of 2 cells with the learned potential PET-MAD, 64 runs (158 atoms): 1,978 to 5,809 s each on 4 vCPUs (AMD EPYC, Intel Xeon).", "r²SCAN relaxation, 126 runs (158 atoms): 113 to 1,008 s each on 16 vCPUs (AMD EPYC, Intel Xeon).", "HSE06 single point, 3 runs (158 atoms): 393 to 486 s each on 16 vCPUs (AMD EPYC)."]}